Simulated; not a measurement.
{"formula": "TbBi2O4Cl", "space_group": "P4/mmm", "property": "dielectric response", "method": {"name": "r²SCAN perturbation theory, at 0 K", "program": "our DFT code", "known_error": "In our tests of r²SCAN on salts of Pb or Bi, without spin–orbit coupling, the static permittivity was typically 17% from the measured one and up to 68% (12 crystals), and no electronic permittivity under 10 was compared with a measurement, but no tested crystal had 4f in the core."}, "notes": ["The indices and the reflectance, at normal incidence, hold well below the gap and above the vibrations, and the polarisability is by Clausius and Mossotti's relation. A single permittivity is a mean over directions, and the single index and the reflectance follow from the mean electronic permittivity. The principal indices are listed lowest first, and the birefringence is their spread.", "Tensors have x along a and y in the plane of a and b, and a Born tensor is that of the atom at its site's listed position, with a row for each direction of the field.", "The listed frequencies are harmonic, at Γ and transverse, with each degenerate set given once. Stability away from Γ wasn't calculated.", "The remaining notes are on the crystal's structure and ground state.", "Tb is calculated as trivalent, with its 4f electrons held in the core, so their moment and levels are left out. Its PAW file is pslibrary's, regenerated with an added f projector that was set by agreement with VASP.", "Tb's filled 4f level can really lie above the anions' bands, and narrow the gap greatly.", "The gap in r²SCAN is typically 20 to 30% too narrow, by our tests.", "With spin–orbit coupling a gap in r²SCAN is usually too narrow, so it needn't be nearer the real one than the gap without.", "The ground state's values with spin–orbit coupling are our DFT code's without it, plus the changes that VASP finds in r²SCAN, since our DFT code can't add it with our PAW files that hold 4f electrons in the core."], "caution": "The crystal's structure or ground state is in some doubt; see the notes after the results.", "values": {"static_permittivity": 24.8, "electronic_permittivity": 5.1, "ionic_permittivity": 19.7, "refractive_index": 2.26, "principal_refractive_indices": [2.158, 2.307, 2.307], "birefringence": 0.149, "reflectance_below_the_gap": 0.149, "electronic_polarisability_Å3_per_formula_unit": 18.5, "static_permittivity_tensor": [[29.1, 0, 0], [0, 29.1, 0], [0, 0, 16.2]], "electronic_permittivity_tensor": [[5.32, 0, 0], [0, 5.32, 0], [0, 0, 4.66]], "born_charges_e": [{"site": "Tb", "mean": 4.15, "tensor": [[3.73, 0, 0], [0, 3.73, 0], [0, 0, 5.01]]}, {"site": "Bi", "mean": 4.22, "tensor": [[4.99, 0, 0], [0, 4.99, 0], [0, 0, 2.68]]}, {"site": "O", "mean": -2.68, "tensor": [[-3.76, 0, 0], [0, -2.16, 0], [0, 0, -2.13]]}, {"site": "Cl", "mean": -1.86, "tensor": [[-1.88, 0, 0], [0, -1.88, 0], [0, 0, -1.83]]}], "infrared_active_frequencies_cm-1": [92, 107, 109, 200, 277, 430, 466], "permittivity_that_each_adds": [8.61, 3.06, 0.0, 0.0, 6.91, 0.77, 0.35], "other_optical_frequencies_cm-1": [58, 125, 284, 316, 434, 471, 549], "highest_polar_longitudinal_frequency_cm-1": 547}, "structure": {"cell": {"a": 3.868, "c": 8.989}, "sites": [["Tb", "1a", 0, 0, 0], ["Bi", "2h", 0.5, 0.5, 0.2776], ["O", "4i", 0, 0.5, 0.1547], ["Cl", "1b", 0, 0, 0.5]], "relaxed_in": "r²SCAN", "starting_structure": "a measured one from the Crystallography Open Database"}, "ground_state": {"method": "r²SCAN", "program": "our DFT code", "energy_above_hull_meV_per_atom": 0, "magnetic_order_without_4f_moments": "none"}, "notes_on_the_results": {"notes": ["Of the 19.7 that the ions add to the mean permittivity, 8.61 comes from the vibration at 92 cm⁻¹ (kinetic energy 82% Cl and 15% Bi), 6.91 from that at 277 cm⁻¹ (89% O) and 3.06 from that at 107 cm⁻¹ (86% Cl and 12% Tb). The polar vibrations' mean frequency, weighted by what each adds and taken over inverse squares, is 119 cm⁻¹.", "The lowest optical vibration's kinetic energy is 96% Bi, and the highest one's 96% O.", "The structure's symmetry forbids piezoelectricity.", "The remaining notes are on the crystal's structure and ground state.", "The ground state's band edges weren't searched for again with spin–orbit coupling, so its gap with that may be too wide."]}, "run_times": {"this_property": ["Our DFT code, r²SCAN DFPT Γ-point phonons, permittivity and Born charges with their ground state (8 atoms, 100 k-points, 400-point k-mesh for the field's response in a reduced basis, 1,176-point k-mesh for the sum of the electric susceptibility): 1.7 min on 16 vCPUs (Intel Xeon)."]}}